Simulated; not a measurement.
{"formula": "TiNb2O7", "space_group": "Cm", "property": "orbital make-up of the electronic states", "method": {"name": "r²SCAN, with Löwdin's projections of the states", "program": "our DFT code", "known_error": "In our tests on 61 crystals, our DFT code and VASP agreed within 0.05 eV on a centre and 1 point on a share nine times in ten, but another choice of orbitals often changes a share by 10 to 60% of itself, and typically moves a centre by 0.1 eV, or by 0.3 for an early metal's d and 0.7 for a metal's p."}, "notes": ["Our DFT code projects the states on free atoms' orbitals, made orthogonal by Löwdin's method, and our own script averages over energy, so counts and shares are approximate.", "A shell's centre is the mean energy of the middle 80% of its filled states, over all its element's atoms, and its marks are the means around their 10% and 90% points. Its count includes its share of the bonds, so a formally empty shell has one too.", "What a shell has below the lowest energy that is counted, as in the 2s bands of N, O and F, is left out, so its count can be short.", "Energies are from the valence-band top, and states are counted down to −12 eV. A shell may have gaps between its marks, so its centre is a mean and needn't be a level. Weight in a distant band can pull a mark far out, and the centre too.", "The shares of the highest filled and the lowest empty state are means over any states that are degenerate with them. Those within 0.3 eV can differ, since a flatter band nearby can outweigh that state.", "The rest of the states lies in shells that aren't named, such as most elements' outer s, or in no orbital, as between the atoms. Most metals' empty p shells aren't projected on, so their neighbours' counts and shares take in part of that weight.", "The remaining notes are on the crystal's structure and ground state.", "The gap in r²SCAN is typically 20 to 30% too narrow, by our tests."], "values": {"filled_shells": {"Ti 3d": {"electrons_per_atom": 1.9, "centre_eV": -3.28, "lower_mark_eV": -5.1, "upper_mark_eV": -1.3}, "Nb 4d": {"electrons_per_atom": 2.5, "centre_eV": -4.32, "lower_mark_eV": -5.8, "upper_mark_eV": -2.4}, "O 2p": {"electrons_per_atom": 4.8, "centre_eV": -2.93, "lower_mark_eV": -5.2, "upper_mark_eV": -1.1}}, "shares_within_0.3_eV_of_the_valence_band_top_percent": {"O 2p": 89, "Ti 3d": 5, "Nb 4d": 3, "the rest": 2}, "shares_within_0.3_eV_of_the_conduction_band_bottom_percent": {"Nb 4d": 86, "Ti 3d": 9, "O 2p": 5, "the rest": 1}, "shares_of_the_highest_filled_state_percent": {"O 2p": 96, "Nb 4d": 1, "the rest": 2}, "shares_of_the_lowest_empty_state_percent": {"Nb 4d": 86, "Ti 3d": 11, "O 2p": 2}}, "structure": {"cell": {"a": 20.539, "b": 3.77, "c": 12.015, "beta": 120.13}, "sites": [["Ti", "2a", 0, 0, 0], ["Ti", "2a", 0.0789, 0, 0.6451], ["Ti", "2a", 0.2908, 0, 0.3643], ["Nb", "2a", 0.11, 0, 0.3649], ["Nb", "2a", 0.1818, 0, 0.0055], ["Nb", "2a", 0.7069, 0, 0.6413], ["Nb", "2a", 0.8213, 0, 0.0083], ["Nb", "2a", 0.892, 0, 0.6343], ["Nb", "2a", 0.9248, 0, 0.3746], ["O", "2a", 0.0259, 0, 0.4222], ["O", "2a", 0.048, 0, 0.1972], ["O", "2a", 0.0995, 0, 0.0188], ["O", "2a", 0.1261, 0, 0.815], ["O", "2a", 0.1736, 0, 0.6023], ["O", "2a", 0.2067, 0, 0.3805], ["O", "2a", 0.2504, 0, 0.1974], ["O", "2a", 0.2936, 0, 1.003], ["O", "2a", 0.3708, 0, 0.5817], ["O", "2a", 0.4037, 0, 0.3845], ["O", "2a", 0.4991, 0, -0.0004], ["O", "2a", 0.598, 0, 0.6291], ["O", "2a", 0.6261, 0, 0.4234], ["O", "2a", 0.7103, 0, 0.0074], ["O", "2a", 0.7526, 0, 0.8136], ["O", "2a", 0.7898, 0, 0.6196], ["O", "2a", 0.8264, 0, 0.4044], ["O", "2a", 0.8776, 0, 0.1976], ["O", "2a", 0.9014, 0, 0.9899], ["O", "2a", 0.9494, 0, 0.8037], ["O", "2a", 0.9754, 0, 0.5872]], "relaxed_in": "r²SCAN", "starting_structure": "a calculated one from the Materials Project"}, "ground_state": {"method": "r²SCAN", "program": "our DFT code", "energy_above_hull_meV_per_atom": 24, "magnetic_order": "none"}, "notes_on_the_results": {"notes": ["The remaining notes are on the crystal's structure and ground state.", "Another structure of this formula, one from the Materials Project in space group P1, lies 19 meV per atom below the crystal."]}, "run_times": {"this_property": ["Our DFT code, r²SCAN single point with density of states (30 atoms, 7×7×7 k-mesh, 16×16×16 k-mesh for the density of states): 12 min on 16 vCPUs (AMD EPYC)."]}}